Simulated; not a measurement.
{"formula": "VFe2Pd8", "space_group": "C2/m", "property": "orbital make-up of the electronic states", "method": {"name": "r²SCAN, with Löwdin's projections of the states", "program": "our DFT code", "known_error": "In our tests on 61 crystals, our DFT code and VASP agreed within 0.05 eV on a centre and 1 point on a share nine times in ten, but another choice of orbitals often changes a share by 10 to 60% of itself, and typically moves a centre by 0.1 eV, or by 0.3 for an early metal's d and 0.7 for a metal's p."}, "notes": ["Our DFT code projects the states on free atoms' orbitals, made orthogonal by Löwdin's method, and our own script averages over energy, so counts and shares are approximate.", "A shell's centre is the mean energy of the middle 80% of its filled states, over all its element's atoms, and its marks are the means around their 10% and 90% points. Its count includes its share of the bonds, so a formally empty shell has one too.", "Energies are from the Fermi level, and states are counted down to −12 eV, or −17 for V 3d. A shell may have gaps between its marks, so its centre is a mean and needn't be a level. Weight in a distant band can pull a mark far out, and the centre too.", "Densities of states are of both spins, and are converged to about 5%, except beside narrow peaks and in dips. Those at the Fermi level are averaged over about 0.1 eV, so beside a steep edge they take in its tail.", "The rest of the states lies in shells that aren't named, such as most elements' outer s, or in no orbital, as between the atoms. Most metals' empty p shells aren't projected on, so their neighbours' counts and shares take in part of that weight.", "The remaining notes are on the crystal's structure and ground state.", "r²SCAN puts the magnetic metals Cr, Fe and Co too low in energy beside many of their compounds, so one that has been made can seem unstable, most of all where that element is among its competing phases.", "r²SCAN can give a metal moments that are too large, or that the real one lacks, and can choose the wrong order."], "values": {"filled_shells": {"V 3d": {"electrons_per_atom": 3.7, "centre_eV": -1.84, "lower_mark_eV": -4.6, "upper_mark_eV": -0.2}, "Fe 3d": {"electrons_per_atom": 6.4, "centre_eV": -3.87, "lower_mark_eV": -5.5, "upper_mark_eV": -1.1}, "Pd 4d": {"electrons_per_atom": 9.3, "centre_eV": -3.07, "lower_mark_eV": -5.1, "upper_mark_eV": -1.1}}, "states_at_the_fermi_level_per_eV_per_atom": 0.62, "mean_states_per_eV_per_atom_in_ranges_from_the_fermi_level": {"−1.5 to 0 eV": 1.05, "−0.3 to 0 eV": 0.66, "0 to 0.3 eV": 0.68, "0 to 1.5 eV": 0.85}, "shares_at_the_fermi_level_percent": {"Pd 4d": 37, "V 3d": 23, "Fe 3d": 21, "the rest": 19}, "states_at_the_fermi_level_per_eV_per_atom_of_its_element": {"V 3d": 1.56, "Fe 3d": 0.7, "Pd 4d": 0.32}}, "structure": {"cell": {"a": 13.781, "b": 3.924, "c": 6.161, "beta": 107.28}, "sites": [["V", "2a", 0, 0, 0], ["Fe", "4i", 0.277, 0, 0.3507], ["Pd", "4i", 0.0992, 0, 0.4558], ["Pd", "4i", 0.1799, 0, 0.9175], ["Pd", "4i", 0.356, 0, 0.7993], ["Pd", "4i", 0.456, 0, 0.2675]], "relaxed_in": "r²SCAN", "starting_structure": "a calculated one from the Alexandria database"}, "ground_state": {"method": "r²SCAN", "program": "our DFT code", "energy_above_hull_meV_per_atom": 19, "magnetic_order": "ferrimagnetic"}, "notes_on_the_results": {"notes": ["Within 1.5 eV of the Fermi level the density of states, per eV and atom and averaged over about 0.1 eV, is highest (1.54) at the lower end of that range. Within 1.5 eV of the Fermi level it is lowest (0.50) at the upper end of that range."]}, "run_times": {"this_property": ["Our DFT code, r²SCAN single point with density of states (11 atoms, 600 k-points, 3,564-point k-mesh for the density of states, spin-polarised): 3.7 min on 16 vCPUs (AMD EPYC)."]}}